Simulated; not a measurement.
{"formula": "RbRuS2", "space_group": "C2/c", "property": "relaxed structure and formation energy", "method": {"name": "r²SCAN+rVV10", "program": "dft"}, "notes": ["A learned potential took the relaxation's first steps, and DFT finished it. No distortion of lower symmetry was looked for, except any that an order of spins or orbitals brings, so the crystal may be unstable against one.", "The hull is built from a list of measured and predicted phases of these elements, in the same method. Most of those were relaxed by a learned potential and then loosely by DFT, which in a few left the potential's cell as it was.", "In our tests the cohesive energies of 22 transition metals missed by 0.4 eV per atom on average, and a compound carries its elements' errors in proportion.", "The formation energy is relative to bcc Rb, hcp Ru and orthorhombic S₈.", "The calculation leaves out spin–orbit coupling, which is strong on Ru, and can change or remove the moments, and with them the order and any gap.", "r²SCAN+rVV10 can choose the wrong magnetic order, or give one to a crystal that really has none."], "caution": "Some of these results are doubtful; see the notes after them.", "values": {"formation_energy_eV_per_atom": -0.782, "energy_above_hull_meV_per_atom": 94, "cohesive_energy_eV_per_atom": 4.2, "band_gap_eV": 0.16, "gap_is_direct": false, "least_direct_gap_eV": 0.21, "density_g_per_cm3": 4.07, "volume_Å3_per_atom": 25.55, "magnetic_order": "antiferromagnetic", "kind_of_order_is_decided_in_this_method": true, "net_moment_μB_per_formula_unit": 0.0, "dimensions_of_bonding": 3, "is_polar": false, "nearest_neighbours_Å": {"Ru–S": 2.25, "Rb–S": 3.37}, "neighbours": {"Rb": "8 S at 3.37 to 3.52 Å", "Ru": "4 S (2 at 2.25 and 2 at 2.26 Å) and 2 Ru at 2.71 Å [RuS₄ tetrahedron, angles 106 to 112°]", "S": "2 Ru at 2.25 and 2.26 Å (74° apart) and 4 Rb at 3.37 to 3.52 Å"}, "shortest_distances_of_other_pairs_Å": {"Rb–Ru": 3.93}, "lowest_mixture_of_other_formulas": [{"formula": "RuS2", "space_group": "Pa-3", "share_of_atoms": 0.562, "formation_energy_eV_per_atom": -0.74, "structure_is_from": "the Materials Project"}, {"formula": "Rb2S", "space_group": "Fm-3m", "share_of_atoms": 0.375, "formation_energy_eV_per_atom": -1.227, "structure_is_from": "the Materials Project"}, {"formula": "Ru", "share_of_atoms": 0.062}], "energy_above_that_mixture_meV_per_atom": 94}, "structure": {"cell": {"a": 7.17, "b": 11.368, "c": 5.425, "beta": 112.38}, "sites": [["Rb", "4e", 0, 0.1423, 0.25], ["Ru", "4e", 0, 0.5001, 0.25], ["S", "8f", 0.1949, 0.3894, 0.0991]], "relaxed_in": "r²SCAN+rVV10", "before_relaxation": {"source": "a calculated one, made by putting other elements into a structure from the Materials Project or the Crystallography Open Database and relaxing it with the learned potential PET-OMat", "space_group": "C2/c", "cell": {"a": 7.387, "b": 11.722, "c": 5.48, "beta": 111.97}, "sites": [["Rb", "4e", 0, 0.1424, 0.25], ["Ru", "4e", 0, 0.5013, 0.25], ["S", "8f", 0.1871, 0.3924, 0.0964]]}}, "notes_on_the_results": {"notes": ["Through its 4 S, Ru shares edges with 2 Ru. That count leaves out Rb.", "Another structure of this formula, one built by analogy with a form of RbFeS₂, in space group Immm, lies 2 meV per atom above the crystal, which counts as a tie, and has nearly the same volume.", "The relaxed crystal is itself among the listed phases, one built by analogy with a form of RbFeS₂.", "The band gap is indirect, from a point near k = (0.27, 0.01, −0.54) to a point near k = (0.1, 0.58, −0.28). The least direct gap lies at a point near k = (0.2, 0.02, −0.45). Here k is in the reciprocal axes of the conventional cell.", "Calculated moments can open a gap as narrow as this crystal's in one that is really a metal, as r²SCAN's do in TaSe₂, though a real gap may also be wider."], "on_the_method": {"known_error": "On compounds with a large volume per atom in our tests, it missed measured formation enthalpies by 0.06 eV per atom and volumes by 1.7% on average. Its competing phases and elements may have used any of our builds. Put on one zero, their energies agreed within 0.13 meV per atom in nine of ten, but about one magnetic run in fifty ended in another state."}}, "run_times": {"relaxation_and_ground_state": ["The learned potential PET-MAD, first guess at the structure, which DFT may not use (8 atoms): 11 s on 4 vCPUs (Intel Xeon).", "r²SCAN+rVV10 single point, 6 runs (8 atoms): from 13 s (160 k-points, light settings) to 17 s (48 k-points, spin-polarised) on 4 vCPUs (Intel Xeon), summing to 90 s.", "r²SCAN+rVV10 single point, 14 runs: from 5 s (8 atoms, 160 k-points, spin-polarised, light settings) to 79 s (16 atoms, 80 k-points, spin-polarised, light settings) on 16 vCPUs (Intel Xeon), summing to 4.6 min.", "r²SCAN+rVV10 relaxation, 4 runs (8 atoms): from 9 s (192 k-points, 5 steps) to 29 s (200 k-points, spin-polarised, 7 steps) on 16 vCPUs (Intel Xeon), summing to 75 s.", "r²SCAN+rVV10 single point with band energies, 3 runs (8 atoms, 192 k-points, spin-polarised): from 26 s (bands at 63 k-points) to 43 s (bands at 30 k-points) on 16 vCPUs (Intel Xeon), summing to 97 s.", "Together these used 2.1 vCPU-hours."]}}